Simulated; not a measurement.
{"formula": "Sr3Al3TaSi2O14", "space_group": "P321", "property": "electric field gradients and quadrupole couplings", "method": {"name": "r²SCAN", "program": "dft", "known_error": "In our tests on 74 crystals, 83 quadrupole couplings of various elements lay typically 10% from the measured ones, and within 25% four times in five, though small ones can be far off."}, "notes": ["The gradients are for atoms at rest. Vzz is the tensor's principal value of largest size. A coupling is the size of eQVzz/h, for the isotope's tabulated quadrupole moment Q (Stone, IAEA, INDC(NDS)-0833, 2021). A site's number counts its element's sites in the structure's order.", "Spin–orbit coupling is left out, which can move the gradients at and beside Ta. In our tests it moved some heavy elements' by next to nothing, and Bi's in Bi₂Se₃ by over half.", "The remaining notes are on the crystal's structure and ground state.", "In a wide-gap oxide of Ti, V, Nb, Ta, Mo or W, the gap in r²SCAN is typically 0 to 15% below the measured edge of absorption, by our tests."], "values": {"sites": {"Sr": {"Vzz_1e21_V_per_m2": 3.77, "asymmetry": 0.1, "isotope": "87Sr", "quadrupole_coupling_size_MHz": 27.8, "highest_NQR_line_MHz": 4.62}, "Al": {"Vzz_1e21_V_per_m2": -2.23, "asymmetry": 0.04, "Vzz_axis": "at 26° to its shortest bond (to O)", "isotope": "27Al", "quadrupole_coupling_size_MHz": 7.9, "highest_NQR_line_MHz": 2.37}, "Ta": {"Vzz_1e21_V_per_m2": -11.7, "asymmetry": 0.0, "isotope": "181Ta", "quadrupole_coupling_size_MHz": 897, "highest_NQR_line_MHz": 192}, "Si": {"Vzz_1e21_V_per_m2": -2.38, "asymmetry": 0.0}, "O1": {"Vzz_1e21_V_per_m2": 3.63, "asymmetry": 0.0, "isotope": "17O", "quadrupole_coupling_size_MHz": 2.25, "highest_NQR_line_MHz": 0.674}, "O2": {"Vzz_1e21_V_per_m2": 2.63, "asymmetry": 0.12, "isotope": "17O", "quadrupole_coupling_size_MHz": 1.63, "highest_NQR_line_MHz": 0.487}, "O3": {"Vzz_1e21_V_per_m2": 5.2, "asymmetry": 0.16, "isotope": "17O", "quadrupole_coupling_size_MHz": 3.22, "highest_NQR_line_MHz": 0.961}}}, "structure": {"cell": {"a": 8.234, "c": 5.006}, "sites": [["Sr", "3e", 0.4262, 0, 0], ["Al", "3f", 0.7419, 0, 0.5], ["Ta", "1a", 0, 0, 0], ["Si", "2d", "1/3", "2/3", 0.4712], ["O", "2d", "1/3", "2/3", 0.7902], ["O", "6g", 0.1032, 0.223, 0.7638], ["O", "6g", 0.1651, 0.6938, 0.3415]], "relaxed_in": "r²SCAN", "starting_structure": "a calculated one from the Materials Cloud three-dimensional crystals database, as copied in the data set Massive Atomic Diversity"}, "ground_state": {"method": "r²SCAN", "program": "dft", "energy_above_hull_meV_per_atom": 0, "magnetic_order": "none"}, "notes_on_the_results": {"notes": ["By Löwdin's projections, Al's p orbital along the axis of Vzz holds 0.42 electrons, and the two across it 0.39 each on average. These counts move charge from anions to cations, so they compare only between sites with like neighbours, and to about 0.03 electron. So small an imbalance says little about the gradient."]}, "run_times": {"this_property": ["r²SCAN single point with electric field gradients (23 atoms, 180 k-points): 13 s on 4 vCPUs (AMD EPYC).", "r²SCAN single point (23 atoms, 180 k-points): 19 s on 4 vCPUs (AMD EPYC).", "Together these used 2.1 vCPU-minutes."]}}